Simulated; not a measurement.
{"formula": "ZnTe", "space_group": "F-43m", "property": "a dopant's or impurity's charge states, levels and formation energy", "of": {"defect": "Ta on Zn's site"}, "series": ["Guests on Zn's site in ZnTe (F-43m)", "Ta on Zn's site in different crystals"], "results": {"r²SCAN+rVV10": {"method": {"name": "r²SCAN+rVV10 supercell at one k-point, searched from several starting structures in PBEsol, corrected for its size, and set against HSE06's band edges, with the energies of the states that are stable or nearly so from a larger supercell of 128 atoms", "program": "VASP 6.6.1 for the supercells and the alignment of the band edges, and our DFT code for the host's permittivities, gap in HSE06 and competing phases, with our own scripts for the search, the relaxations and the size correction", "known_error": "As it's run here, against 33 measured levels of 4d and 5d metals on a site (21 in Si or Ge), this method was 0.18 eV off on average, or 14% of the gap (35% at worst), and mostly too high, where guessing mid-gap is 26% off. Any that it didn't find in the gap (5) count as at its edge. That passed our mark. The tests of the method as it's run here weren't blind: the calculation, and our rules for which values count, were refined after results on those cases had been seen, though nothing was fitted to them. Formation energies were checked only for 8 interstitial 3d metals in Si, and were 0.43 eV (16%) from measured ones on average, and mostly too low.", "formation_energies": "They are VASP's, all shifted by under 0.01 eV, which is our DFT code's difference from it on single points at a charge of +1, each with its own elements. That is because VASP's PAW files here are lighter."}, "values": {"host_band_gap_in_HSE06_eV": 2.32, "stable_charges": [2, 1, 0, -1], "transition_levels": [{"charges": "+2/+1", "above_valence_band_eV": 0.24, "below_conduction_band_eV": 2.08}, {"charges": "+1/0", "above_valence_band_eV": 1.67, "below_conduction_band_eV": 0.66}, {"charges": "0/-1", "above_valence_band_eV": 1.9, "below_conduction_band_eV": 0.42}], "formation_energy_with_fermi_level_at_valence_band_top_eV": {"+3": 1.26, "+2": 1.23, "+1": 1.47, "0": 3.13, "-1": 5.04, "-2": 7.48, "-3": 10.64}, "formation_energy_with_fermi_level_in_mid_gap_eV": 2.63, "growth_for_these_energies": {"favours_the_defect": "most", "chemical_potentials_from_elements_at_0_K_eV": {"Ta": -0.09, "Zn": -0.43}, "in_equilibrium_with": ["solid Ta₂₁Te₁₃ from the Materials Project", "solid Ta₂Te₃ from the Materials Project"]}, "unpaired_electrons": {"+2": 1, "+1": 2, "0": 3, "-1": 2}, "capture_of_a_carrier": {"charge_before": 0, "captures": "hole", "zero_phonon_line_eV": 1.67, "relaxation_energy_eV": 0.23, "mean_phonon_energy_meV": 16, "huang_rhys_factor": 14.7, "classical_barrier_to_nonradiative_capture_eV": 2.18, "emission_peak_if_radiative_eV": 1.43, "emission_width_at_300_K_eV": 0.26}}, "bader_charges": {"method": "Bader's partition of r²SCAN+rVV10's density in our DFT code, on VASP's structures and spins, in units of e. They are usually much smaller than formal charges.", "by_the_cell's_charge": {"+2": {"guest": 1.4, "atom_that_it_replaces": 0.6, "nearest_neighbours": [{"element": "Te", "count": 4, "mean_charge": -0.64, "in_the_perfect_crystal": -0.6}]}, "+1": {"guest": 1.24, "atom_that_it_replaces": 0.6, "nearest_neighbours": [{"element": "Te", "count": 4, "mean_charge": -0.67, "in_the_perfect_crystal": -0.6}]}, "0": {"guest": 1.03, "atom_that_it_replaces": 0.6, "nearest_neighbours": [{"element": "Te", "count": 4, "mean_charge": -0.69, "in_the_perfect_crystal": -0.6}]}, "−1": {"guest": 1.06, "atom_that_it_replaces": 0.6, "nearest_neighbours": [{"element": "Zn", "count": 1, "mean_charge": 0.21, "in_the_perfect_crystal": 0.6}, {"element": "Te", "count": 4, "mean_charge": -0.68, "in_the_perfect_crystal": -0.6}]}}}, "second_code": {"method": "Our DFT code repeated the stable states in r²SCAN+rVV10 as single points on VASP's structures and spins, with its own PAW files and its own energies of the elements. It then searched each for a lower electronic state, with the spin free and the atoms held. The structures, the band edges, any change in a larger supercell and any hydrogen-like estimate are taken from the first calculation, so those aren't checked.", "levels_above_valence_band": {"(+2/+1)": {"VASP_eV": 0.24, "dft_eV": 0.24, "difference_as_percent_of_the_gap": 0.1}, "(+1/0)": {"VASP_eV": 1.67, "dft_eV": 1.67, "difference_as_percent_of_the_gap": 0.3}, "(0/−1)": {"VASP_eV": 1.9, "dft_eV": 1.9, "difference_as_percent_of_the_gap": -0.2}}, "formation_energy_from_the_elements_in_mid_gap": {"VASP_eV": 2.98, "dft_eV": 2.98, "difference_as_percent": 0.1}, "search_by_charge": {"+2": "It found no state more than 0.05 eV lower.", "+1": "It found no state more than 0.05 eV lower.", "0": "It found no state more than 0.05 eV lower.", "−1": "It found no state more than 0.05 eV lower."}}}, "HSE06": {"method": {"name": "HSE06 supercell at one k-point, with the atoms relaxed from where r²SCAN+rVV10 left them after a search in PBEsol, and corrected for its size, with r²SCAN+rVV10's changes of energy in a larger supercell of 128 atoms", "program": "Our DFT code, after the semilocal runs in VASP 6.6.1, with our own scripts for the search, the relaxations and the size correction", "known_error": "As it's run here, against 33 measured levels of 4d and 5d metals on a site (21 in Si or Ge), this method was 0.12 eV off on average, or 10% of the gap (32% at worst), and mostly too high, where guessing mid-gap is 26% off. Any that it didn't find in the gap (6) count as at its edge. That passed our mark. The tests of the method as it's run here weren't blind: the calculation, and our rules for which values count, were refined after results on those cases had been seen, though nothing was fitted to them."}, "values": {"host_band_gap_eV": 2.32, "stable_charges": [2, 1, 0, -1], "transition_levels": [{"charges": "+2/+1", "above_valence_band_eV": 0.19, "below_conduction_band_eV": 2.13}, {"charges": "+1/0", "above_valence_band_eV": 1.63, "below_conduction_band_eV": 0.69}, {"charges": "0/-1", "above_valence_band_eV": 2.03, "below_conduction_band_eV": 0.3}], "capture_of_a_carrier": {"charge_before": 0, "captures": "hole", "zero_phonon_line_eV": 1.63, "relaxation_energy_eV": 0.24, "mean_phonon_energy_meV": 16, "huang_rhys_factor": 15.4, "classical_barrier_to_nonradiative_capture_eV": 2.02, "emission_peak_if_radiative_eV": 1.39, "emission_width_at_300_K_eV": 0.27}}, "second_code": {"method": "For a random sample, VASP repeated this study in HSE06 with its own PAW files, from the same structures of r²SCAN's, which it relaxed. It shares the host's gap, the step from the supercell's k-point to the valence-band top, the permittivity and r²SCAN's changes in a larger supercell. It tried only the spins that r²SCAN had, and made no search for a lower state.", "levels_above_valence_band": {"(+2/+1)": {"dft_eV": 0.19, "VASP_eV": 0.19, "difference_as_percent_of_the_gap": 0.0}, "(+1/0)": {"dft_eV": 1.63, "VASP_eV": 1.64, "difference_as_percent_of_the_gap": 0.2}, "(0/−1)": {"dft_eV": 2.03, "VASP_eV": 2.04, "difference_as_percent_of_the_gap": 0.5}}, "formation_energy_from_the_elements_in_mid_gap": {"dft_eV": 3.06, "VASP_eV": 3.05, "difference_as_percent": -0.5}}}, "DD-RSH-CAM": {"method": {"name": "DD-RSH-CAM supercell at one k-point, with the atoms relaxed from where r²SCAN+rVV10 left them after a search in PBEsol, and corrected for its size, with r²SCAN+rVV10's changes of energy in a larger supercell of 128 atoms", "program": "Our DFT code, after the semilocal runs in VASP 6.6.1, with our own scripts for the search, the relaxations and the size correction", "known_error": "As it's run here, against 31 measured levels of 4d and 5d metals on a site (21 in Si or Ge), this method was 0.17 eV off on average, or 13% of the gap (32% at worst), and mostly too high, where guessing mid-gap is 25% off. Any that it didn't find in the gap (6) count as at its edge. That passed our mark. It gave no value for 2 more. The tests of the method as it's run here weren't blind: the calculation, and our rules for which values count, were refined after results on those cases had been seen, though nothing was fitted to them."}, "values": {"host_band_gap_eV": 2.81, "stable_charges": [2, 1, 0, -1, -2], "transition_levels": [{"charges": "+2/+1", "above_valence_band_eV": 0.3, "below_conduction_band_eV": 2.51}, {"charges": "+1/0", "above_valence_band_eV": 1.82, "below_conduction_band_eV": 0.99}, {"charges": "0/-1", "above_valence_band_eV": 2.27, "below_conduction_band_eV": 0.54}, {"charges": "-1/-2", "above_valence_band_eV": 2.77, "below_conduction_band_eV": 0.04}]}, "second_code": {"method": "For a random sample, VASP repeated this study in DD-RSH-CAM with its own PAW files, from the same structures of r²SCAN's, which it relaxed. It shares the host's gap, the step from the supercell's k-point to the valence-band top, the permittivity and r²SCAN's changes in a larger supercell. It tried only the spins that r²SCAN had, and made no search for a lower state."}}}, "formation_energy_from_the_elements_in_mid_gap": {"about": "The guest comes from its element at 0 K, and any atom that it replaces returns to its own, so no compound limits their chemical potentials. The Fermi level is in the middle of HSE06's gap, and each method has its own lowest charge there. The elements have r²SCAN's structures and magnetic orders in each method, but for weak moments and moves worth under 0.05 eV, and any change that r²SCAN found in a larger supercell is added in each. Unless it's noted otherwise, the r²SCAN and rev-vdW-DF2 values are VASP's, shifted by our DFT code's difference from it on single points in r²SCAN. The HSE06 value comes from the same code and supercells as its levels, with no dispersion forces. The rev-vdW-DF2 value comes from single points in VASP on r²SCAN's structures and spins, at each charge within 0.5 eV of the lowest in r²SCAN. HSE06's and rev-vdW-DF2's formation energies haven't been checked against measurements. HSE06's value rests on elemental Ta, and a hybrid is poorly suited to a metal with partly filled d bands.", "r²SCAN+rVV10": {"program": "VASP, shifted towards our DFT code", "charge": 1, "energy_eV": 2.98}, "HSE06": {"program": "our DFT code", "charge": 1, "energy_eV": 3.06, "by_charge_with_fermi_level_at_valence_band_top_eV": {"+2": 1.71, "+1": 1.9, "0": 3.54, "−1": 5.56}}, "rev-vdW-DF2": {"program": "VASP, shifted towards our DFT code", "charge": 1, "energy_eV": 3.34}, "agreement": {"on_the_sign": "they agree", "spread_eV": 0.36, "spread_as_percent_of_the_mean_size": 12}}, "explaining_quantities": {"about": "These are for the first supercell, and the charges that came out stable, except those whose energy is only an estimate. Each functional relaxes from the last one's structure, and stops once it's predicted to gain under 8 meV more (16 in r²SCAN, after its first step), so distances may be a few hundredths of an Å off its own minimum, or still the last one's. One k-point can split bonds that should be equal, by as much as 6% for a soft centre in a narrow gap, and so a splitting of that size doesn't show a real distortion. A guest's move off its site may be false too. Orbitals are Kohn–Sham ones at the supercell's one k-point, which misses the band edges, and count from that functional's own valence-band top with no correction for the cell's charge, so they aren't transition levels. The nearest atoms needn't all be bonded.", "host_band_edges_on_r²SCAN+rVV10's_structure_with_the_mean_potentials_aligned": {"r²SCAN+rVV10": {"valence_band_top_eV": 0.0, "conduction_band_bottom_eV": 1.84}, "HSE06": {"valence_band_top_eV": -0.28, "conduction_band_bottom_eV": 2.05}}, "host_static_permittivity_in_r²SCAN_principal_values": [10.3, 10.3, 10.3], "r²SCAN+rVV10": {"moments_and_shares": "within VASP's atomic spheres", "nearest_atoms_of_the_replaced_atom_Å": {"Te": [2.63, 2.63, 2.64, 2.64]}, "by_charge": {"+2": {"nearest_atoms_Å": {"Te": [2.68, 2.69, 2.69, 2.69]}, "guest_off_its_site_Å": 0.07, "largest_move_of_a_host_atom_Å": 0.13, "the_cell's_moment_μB": 1, "moment_on_the_guest_μB": 0.71, "highest_filled_orbital": {"eV": 0.1, "percent_on_the_guest": 63}, "lowest_empty_orbital": {"eV": 0.52, "percent_on_the_guest": 69}}, "+1": {"nearest_atoms_Å": {"Te": [2.73, 2.73, 2.73, 2.73]}, "guest_off_its_site_Å": 0.06, "largest_move_of_a_host_atom_Å": 0.13, "the_cell's_moment_μB": 2, "moment_on_the_guest_μB": 1.29, "highest_filled_orbital": {"eV": 0.27, "percent_on_the_guest": 67}, "lowest_empty_orbital": {"eV": 1.56, "percent_on_the_guest": 63}}, "0": {"nearest_atoms_Å": {"Te": [2.73, 2.74, 2.75, 2.75]}, "guest_off_its_site_Å": 0.15, "largest_move_of_a_host_atom_Å": 0.24, "the_cell's_moment_μB": 3, "moment_on_the_guest_μB": 1.66, "highest_filled_orbital": {"eV": 1.36, "percent_on_the_guest": 64}, "lowest_empty_orbital": {"eV": 2.06, "percent_on_the_guest": 60}}, "-1": {"nearest_atoms_Å": {"Zn": [2.61], "Te": [2.73, 2.77, 2.77, 2.83]}, "guest_off_its_site_Å": 0.41, "largest_move_of_a_host_atom_Å": 1.88, "the_cell's_moment_μB": 2, "moment_on_the_guest_μB": 1.21, "highest_filled_orbital": {"eV": 0.88, "percent_on_the_guest": 62}, "lowest_empty_orbital": {"eV": 1.96, "percent_on_the_guest": 62}}}}, "HSE06": {"moments_and_shares": "Hirshfeld's and Voronoi's, in our DFT code", "nearest_atoms_of_the_replaced_atom_Å": {"Te": [2.63, 2.63, 2.64, 2.64]}, "by_charge": {"+2": {"nearest_atoms_Å": {"Te": [2.66, 2.67, 2.67, 2.67]}, "guest_off_its_site_Å": 0.07, "largest_move_of_a_host_atom_Å": 0.13, "the_cell's_moment_μB": 1, "moment_on_the_guest_μB": 0.82, "highest_filled_orbital": {"eV": 0.0, "percent_on_the_guest": 46}, "lowest_empty_orbital": {"eV": 1.06, "percent_on_the_guest": 56}}, "+1": {"nearest_atoms_Å": {"Te": [2.71, 2.71, 2.71, 2.71]}, "guest_off_its_site_Å": 0.06, "largest_move_of_a_host_atom_Å": 0.1, "the_cell's_moment_μB": 2, "moment_on_the_guest_μB": 1.55, "highest_filled_orbital": {"eV": 0.23, "percent_on_the_guest": 52}, "lowest_empty_orbital": {"eV": 2.08, "percent_on_the_guest": 48}}, "0": {"nearest_atoms_Å": {"Te": [2.71, 2.72, 2.73, 2.73]}, "guest_off_its_site_Å": 0.18, "largest_move_of_a_host_atom_Å": 0.25, "the_cell's_moment_μB": 3, "moment_on_the_guest_μB": 2.1, "highest_filled_orbital": {"eV": 1.37, "percent_on_the_guest": 51}, "lowest_empty_orbital": {"eV": 2.59, "percent_on_the_guest": 46}}, "-1": {"nearest_atoms_Å": {"Zn": [2.63], "Te": [2.7, 2.76, 2.76, 2.8]}, "guest_off_its_site_Å": 0.42, "largest_move_of_a_host_atom_Å": 1.87, "the_cell's_moment_μB": 2, "moment_on_the_guest_μB": 1.51, "highest_filled_orbital": {"eV": 0.92, "percent_on_the_guest": 20}, "lowest_empty_orbital": {"eV": 2.49, "percent_on_the_guest": 47}}}}, "DD-RSH-CAM": {"moments_and_shares": "Hirshfeld's and Voronoi's, in our DFT code", "nearest_atoms_of_the_replaced_atom_Å": {"Te": [2.63, 2.63, 2.64, 2.64]}, "by_charge": {"+2": {"nearest_atoms_Å": {"Te": [2.66, 2.67, 2.67, 2.67]}, "guest_off_its_site_Å": 0.08, "largest_move_of_a_host_atom_Å": 0.13, "the_cell's_moment_μB": 1, "moment_on_the_guest_μB": 0.84, "highest_filled_orbital": {"eV": -0.06, "percent_on_the_guest": 43}, "lowest_empty_orbital": {"eV": 1.32, "percent_on_the_guest": 55}}, "+1": {"nearest_atoms_Å": {"Te": [2.7, 2.7, 2.71, 2.71]}, "guest_off_its_site_Å": 0.06, "largest_move_of_a_host_atom_Å": 0.1, "the_cell's_moment_μB": 2, "moment_on_the_guest_μB": 1.58, "highest_filled_orbital": {"eV": 0.17, "percent_on_the_guest": 50}, "lowest_empty_orbital": {"eV": 2.39, "percent_on_the_guest": 47}}, "0": {"nearest_atoms_Å": {"Te": [2.71, 2.72, 2.72, 2.72]}, "guest_off_its_site_Å": 0.19, "largest_move_of_a_host_atom_Å": 0.26, "the_cell's_moment_μB": 3, "moment_on_the_guest_μB": 2.12, "highest_filled_orbital": {"eV": 1.41, "percent_on_the_guest": 50}, "lowest_empty_orbital": {"eV": 2.92, "percent_on_the_guest": 45}}, "-1": {"nearest_atoms_Å": {"Zn": [2.66], "Te": [2.7, 2.75, 2.76, 2.79]}, "guest_off_its_site_Å": 0.42, "largest_move_of_a_host_atom_Å": 1.88, "the_cell's_moment_μB": 2, "moment_on_the_guest_μB": 1.55, "highest_filled_orbital": {"eV": 1.11, "percent_on_the_guest": 21}, "lowest_empty_orbital": {"eV": 2.83, "percent_on_the_guest": 45}}, "-2": {"nearest_atoms_Å": {"Zn": [2.63], "Te": [2.74, 2.75, 2.75, 2.79]}, "guest_off_its_site_Å": 0.44, "largest_move_of_a_host_atom_Å": 1.86, "the_cell's_moment_μB": 3, "moment_on_the_guest_μB": 2.07, "highest_filled_orbital": {"eV": 1.97, "percent_on_the_guest": 48}, "lowest_empty_orbital": {"eV": 3.31, "percent_on_the_guest": 39}}}}}, "structure": {"host": {"relaxed_in": "r²SCAN+rVV10", "relaxed_by": "our DFT code", "cell": {"a": 6.081}, "sites": [["Zn", "4a", 0, 0, 0], ["Te", "4c", 0.25, 0.25, 0.25]], "starting_structure": "a measured one from the Crystallography Open Database"}, "defect_in_r²SCAN+rVV10": {"supercell_vectors_Å": [[9.122, 0.0, -9.122], [0.0, 9.122, -9.122], [9.122, 9.122, 0.0]], "the_16_nearest_atoms_from_the_guest_by_charge_Å": {"+2": [["Te", 1.54, 1.6, 1.51], ["Te", -1.53, 1.61, -1.51], ["Te", 1.63, -1.5, -1.54], ["Te", -1.6, -1.5, 1.56], ["Zn", -0.05, -3.02, -3.09], ["Zn", 0.08, -3.02, 3.11], ["Zn", -3.11, -3.04, -0.06], ["Zn", 3.13, -3.03, 0.09], ["Zn", -3.09, 0.02, -3.08], ["Zn", 3.1, 0.02, 3.1], ["Zn", -3.09, 0.16, 3.11], ["Zn", 3.12, 0.16, -3.09], ["Zn", -3.08, 3.17, 0.09], ["Zn", 3.1, 3.16, -0.07], ["Zn", 0.09, 3.19, -3.1], ["Zn", -0.07, 3.19, 3.13]], "+1": [["Te", 1.6, -1.54, -1.59], ["Te", -1.59, -1.54, 1.6], ["Te", -1.56, 1.62, -1.55], ["Te", 1.56, 1.62, 1.56], ["Zn", -0.03, -3.02, -3.08], ["Zn", -3.08, -3.02, -0.04], ["Zn", 0.05, -3.02, 3.09], ["Zn", 3.09, -3.02, 0.05], ["Zn", -3.07, 0.03, -3.07], ["Zn", 3.08, 0.03, 3.08], ["Zn", 3.09, 0.1, -3.08], ["Zn", -3.08, 0.1, 3.09], ["Zn", 0.04, 3.14, -3.07], ["Zn", -3.07, 3.14, 0.05], ["Zn", 3.08, 3.14, -0.04], ["Zn", -0.03, 3.14, 3.08]], "0": [["Te", 1.62, 1.47, 1.63], ["Te", -1.67, 1.39, -1.67], ["Te", 1.46, -1.69, -1.6], ["Te", -1.6, -1.69, 1.47], ["Zn", 3.03, 2.94, -0.07], ["Zn", -0.08, 2.94, 3.03], ["Zn", -3.11, 2.92, -0.05], ["Zn", -0.05, 2.92, -3.11], ["Zn", 2.99, -0.14, -3.09], ["Zn", -3.1, -0.14, 3.0], ["Zn", 3.05, -0.19, 3.06], ["Zn", 2.99, -3.18, -0.05], ["Zn", -0.05, -3.18, 3.0], ["Zn", -3.11, -3.19, -0.06], ["Zn", -0.07, -3.19, -3.11], ["Zn", -3.15, -0.17, -3.15]], "-1": [["Zn", -1.66, -1.16, -1.66], ["Te", -1.51, 1.7, -1.51], ["Te", 1.78, -1.67, -1.32], ["Te", -1.32, -1.66, 1.77], ["Te", 1.76, 1.33, 1.77], ["Zn", -2.8, 3.07, 0.32], ["Zn", 0.32, 3.07, -2.8], ["Zn", 3.33, -0.11, -2.76], ["Zn", -2.76, -0.11, 3.33], ["Zn", 0.35, -3.24, -2.89], ["Zn", -2.89, -3.24, 0.35], ["Zn", 3.29, 2.9, 0.28], ["Zn", 0.28, 2.9, 3.3], ["Zn", 0.27, -3.09, 3.3], ["Zn", 3.3, -3.09, 0.27], ["Te", -4.29, -1.66, -1.21]]}}}, "notes": {"on all the methods": ["Charges from +3 to −3 were calculated, in a supercell of 54 atoms whose images lie 12.9 Å apart. There, at one mean-value k-point, away from Γ, VASP relaxed 63 defect structures with PBEsol, and then, with r²SCAN+rVV10, the best at each charge that the defect held. A relaxation stops, often at its first step in the second functional, once it is predicted to gain under 4 meV more in the first or 8 meV in the second (16 after its first step), and that gain is counted. One that runs out of steps may have up to 50 meV left. The size correction (after Kumagai and Oba) uses a static permittivity of 10.3. Of the structures in PBEsol, 20 began from random distortions, at charges of +3, +2, +1, 0 and −1. Where PBEsol left other forms near the best there, the lowest few were relaxed in r²SCAN+rVV10 too. Last, four in PBEsol began from the best structure of a nearby charge. That stage, with its finds carried to nearby charges, lowered the first supercell's own state by 0.60 eV at −1, 1.05 eV at −2 and 1.09 eV at −3.", "Only the nearest neighbours are listed, so longer bonds may be left out.", "Every value leaves out spin–orbit coupling, which in r²SCAN+rVV10 narrows the host's gap by 0.27 eV (15%). It is strong in the 5d shell of Ta, so any level or spin that involves that shell is less sure.", "The host was relaxed with its symmetry kept. On a coarser k-mesh that both codes took, VASP's gap with the supercell's PAW files differs from our DFT code's in HSE06 by −0.140 eV (−6.0%), and in DD-RSH-CAM by −0.109 eV (−3.9%). The conduction-band bottom is set by our DFT code's gap, so depths below it from VASP's cells would change by as much against VASP's own.", "DD-RSH-CAM's share of exact exchange comes from the electronic permittivity in r²SCAN, and wasn't made self-consistent. Fitted to the screening in the random-phase approximation on r²SCAN's bands, its inverse range is 1.19 Å⁻¹.", "The search can still miss a lower structure. In 91 settled defects of a random sample, twelve further random starting structures at each charge that they held lowered the least energy at some Fermi level by over 0.1 eV in 11, in r²SCAN's first supercell. The median of those falls was 0.4 eV (17% of the gap), and the largest 1.9 eV. Counting unstable charges too, 27 of 424 states fell by over 0.1 eV. This record's values include no such further random structures.", "To scale any error here, 0.1 eV is 4.3% of this crystal's gap in HSE06. The tests and other runs of ours that the methods' notes cite mostly used earlier builds of the programs."], "on r²SCAN+rVV10": ["Aligned by the mean electrostatic potential, HSE06's valence-band top lies 0.28 eV below r²SCAN+rVV10's, and its conduction-band bottom 0.21 eV above r²SCAN+rVV10's, whose gap is 1.84 eV with the supercell's settings. Unless it is said below, a deep level stays put while those edges move, so its depth changes by that edge's shift.", "With r²SCAN+rVV10, VASP also relaxed the states that are stable or nearly so in a larger supercell, of 128 atoms whose images lie 17.2 Å apart, and corrected them likewise. That changed their energies by −0.02 eV at +3, +0.03 eV at +2, +0.01 eV at +1, +0.06 eV at 0, +0.12 eV at −1 and +0.07 eV at −2. The results include those changes, while the structures and the relaxation that follows a capture are the first cell's. Any other charge takes the change of the nearest one that was repeated. Counting from the valence-band top, the first cell alone gave (+2/+1) at 0.26 eV; (+1/0) at 1.61 eV; (0/−1) at 1.84 eV.", "At a charge of +2, with one unpaired electron and 82% of the atoms' spin on one Ta, it has 4 Te at 2.69 Å, where Zn had 4 Te at 2.63 Å. At a charge of +1, with two unpaired electrons and 84% of the atoms' spin on one Ta, it has 4 Te at 2.73 Å, where Zn had 4 Te at 2.63 Å. At a charge of 0, with three unpaired electrons and 81% of the atoms' spin on one Ta, it has 4 Te at 2.75 Å, where Zn had 4 Te at 2.63 Å. At a charge of −1, with two unpaired electrons and 83% of the atoms' spin on one Ta, it has 1 Zn at 2.61 Å and 4 Te at 2.73 to 2.83 Å, where Zn had 4 Te at 2.63 Å, and lies 0.4 Å off the site, and one Zn atom has moved 1.9 Å towards the defect's site.", "At a charge of 0 the defect can capture a hole from the valence-band top, which frees 1.67 eV. The atoms then move, by 4.2 amu^½ Å in mass-weighted distance, and give 0.23 eV to phonons, so the emission peaks at 1.43 eV. Of that relaxation, 0.06 eV is the correction for the cell's size, mostly for the ions' polarisation beyond it. The motion and its forces are only those within the cell. By the forces that set off that motion, the phonons' mean energy is 16 meV, and so the Huang–Rhys factor is 15. That makes the band 0.14 eV wide at half its height in the cold, and 0.26 eV at 300 K. The two states' parabolas cross 2.2 eV up, which is the classical barrier to capture without light. Any error in HSE06's gap passes into these energies. Stiff modes rule the phonons' mean energy, so the Huang–Rhys factor is a lower bound. This isn't the light of a transition within Ta's own d or f shells, which wasn't calculated. In our tests of an earlier version of this method in GaN, emission peaks were 0.15 to 0.9 eV too low, or 4 to 26% of its gap.", "Where Ta has a partly filled d or f shell, its levels are less sure, since r²SCAN misplaces such a shell. That near the valence-band top, and at so high a charge, (+2/+1) may not lie in the gap at all, given the error of the correction for the cell's size.", "At a charge of +3, where it isn't stable, the last carriers may be the band's own, which only so small a cell holds near the defect. The level (+2/+1) lies inside r²SCAN's own valence band, and would leave the gap if it moved with that edge to HSE06's. The charge 0 is stable by only 0.12 eV, which is within this method's error, so it may not be stable at all.", "The chemical potentials rest on energies at 0 K in r²SCAN+rVV10, by our DFT code, of the elements, the host and any competing phases, each relaxed within its symmetry and searched for lower magnetic states in small cells. Those phases were picked from lists of known and predicted crystals by earlier calculations and learned potentials' estimates, so one may have been missed. Unmeasured cells that seem to be only the host with a little of the guest weren't counted.", "The potentials depend on a compound of which our lists have no measured structure. If it isn't really so stable, the defect would usually cost less."], "on HSE06": ["Our DFT code then relaxed the perfect cell and eight of the defect's structures in HSE06, on the same lattice but without dispersion forces. The perfect cell's atoms hardly moved. The valence-band top is the perfect cell's highest level, moved by HSE06's step from its k-point to the true top, and the gap of 2.3 eV is HSE06's by our DFT code.", "At each structure's end our DFT code searched for a lower electronic state, with the net spin free. The atoms were held in that search, so it can miss a state that is lower only once they have moved. For the states that count it found none more than 0.03 eV lower.", "With r²SCAN+rVV10, VASP also relaxed the states that are stable or nearly so in a larger supercell, of 128 atoms whose images lie 17.2 Å apart, and corrected them likewise. That changed their energies by −0.02 eV at +3, +0.03 eV at +2, +0.01 eV at +1, +0.06 eV at 0, +0.12 eV at −1 and +0.07 eV at −2. HSE06 wasn't run in that cell, and its energies at those charges are given the same changes. Any other charge takes the change of the nearest one that was repeated.", "As the Fermi level rises through the gap, the defect's charge goes from +2 to +1, then 0, then −1. (+2/+1) lies 0.19 eV above the valence-band top and 2.13 eV below the conduction-band bottom. (+1/0) lies 1.63 eV above the valence-band top and 0.69 eV below the conduction-band bottom. (0/−1) lies 2.03 eV above the valence-band top and 0.30 eV below the conduction-band bottom.", "Counting from the valence-band top, the study from r²SCAN+rVV10's energies, in the same gap, has (+2/+1) at 0.24 eV; (+1/0) at 1.67 eV; (0/−1) at 1.90 eV.", "At a charge of +2, with one unpaired electron and 80% of the atoms' spin on one Ta, it has 4 Te at 2.67 Å, where Zn had 4 Te at 2.63 Å. At a charge of +1, with two unpaired electrons and 78% of the atoms' spin on one Ta, it has 4 Te at 2.71 Å, where Zn had 4 Te at 2.63 Å. At a charge of 0, with three unpaired electrons and 70% of the atoms' spin on one Ta, it has 4 Te at 2.72 Å, where Zn had 4 Te at 2.63 Å. At a charge of −1, with two unpaired electrons and 75% of the atoms' spin on one Ta, it has 1 Zn at 2.63 Å and 4 Te at 2.70 to 2.80 Å, where Zn had 4 Te at 2.63 Å, and lies 0.4 Å off the site, and one Zn atom has moved 1.9 Å towards the defect's site.", "The defect's own relaxation in HSE06 gained 0.01 eV at +3, 0.01 eV at +2, 0.01 eV at +1, 0.02 eV at 0, 0.01 eV at −1, 0.01 eV at −2 and 0.02 eV at −3.", "At a charge of 0 the defect can capture a hole from the valence-band top, which frees 1.63 eV. The atoms then move, by 4.8 amu^½ Å in mass-weighted distance, and give 0.24 eV to phonons, so the emission peaks at 1.39 eV. Of that relaxation, 0.06 eV is the correction for the cell's size, mostly for the ions' polarisation beyond it. The motion and its forces are only those within the cell. By the forces that set off that motion, the phonons' mean energy is 16 meV, and so the Huang–Rhys factor is 15. That makes the band 0.14 eV wide at half its height in the cold, and 0.27 eV at 300 K. The two states' parabolas cross 2.0 eV up, which is the classical barrier to capture without light. Any error in HSE06's gap passes into these energies. Stiff modes rule the phonons' mean energy, so the Huang–Rhys factor is a lower bound. This isn't the light of a transition within Ta's own d or f shells, which wasn't calculated. This hybrid's light, as it's calculated here, wasn't checked against measurement.", "Where Ta has a partly filled d or f shell, its levels are less sure, since its starting structures and spins come from semilocal functionals, and a hybrid too can misplace such a shell. That near the valence-band top, and at so high a charge, (+2/+1) may not lie in the gap at all, given the error of the correction for the cell's size."], "on DD-RSH-CAM": ["Our DFT code then relaxed the perfect cell and eight of the defect's structures in DD-RSH-CAM, on the same lattice but without dispersion forces. The perfect cell's atoms hardly moved. The valence-band top is the perfect cell's highest level, moved by DD-RSH-CAM's step from its k-point to the true top, and the gap of 2.8 eV is DD-RSH-CAM's by our DFT code. DD-RSH-CAM's share of exact exchange falls from 100% at short range to 13% at long range, which is the inverse of the crystal's electronic permittivity, and is half way between at 0.4 Å.", "At each structure's end our DFT code searched for a lower electronic state, with the net spin free. The atoms were held in that search, so it can miss a state that is lower only once they have moved. For the states that count it found none more than 0.03 eV lower.", "With r²SCAN+rVV10, VASP also relaxed the states that are stable or nearly so in a larger supercell, of 128 atoms whose images lie 17.2 Å apart, and corrected them likewise. That changed their energies by −0.02 eV at +3, +0.03 eV at +2, +0.01 eV at +1, +0.06 eV at 0, +0.12 eV at −1 and +0.07 eV at −2. DD-RSH-CAM wasn't run in that cell, and its energies at those charges are given the same changes. Any other charge takes the change of the nearest one that was repeated.", "Counting from the valence-band top, the study from r²SCAN+rVV10's energies, in HSE06's gap of 2.3 eV, has (+2/+1) at 0.24 eV; (+1/0) at 1.67 eV; (0/−1) at 1.90 eV. That puts (+2/+1) 2.08 eV, (+1/0) 0.66 eV and (0/−1) 0.42 eV below HSE06's conduction-band bottom.", "At a charge of +2, with one unpaired electron and 83% of the atoms' spin on one Ta, it has 4 Te at 2.67 Å, where Zn had 4 Te at 2.63 Å. At a charge of +1, with two unpaired electrons and 79% of the atoms' spin on one Ta, it has 4 Te at 2.71 Å, where Zn had 4 Te at 2.63 Å. At a charge of 0, with three unpaired electrons and 71% of the atoms' spin on one Ta, it has 4 Te at 2.72 Å, where Zn had 4 Te at 2.63 Å. At a charge of −1, with two unpaired electrons and 76% of the atoms' spin on one Ta, it has 1 Zn at 2.66 Å and 4 Te at 2.70 to 2.79 Å, where Zn had 4 Te at 2.63 Å, and lies 0.4 Å off the site, and one Zn atom has moved 1.9 Å towards the defect's site. At a charge of −2, with three unpaired electrons and 69% of the atoms' spin on one Ta, it has 1 Zn at 2.63 Å and 4 Te at 2.74 to 2.79 Å, where Zn had 4 Te at 2.63 Å, and lies 0.4 Å off the site, and one Zn atom has moved 1.9 Å towards the defect's site.", "The defect's own relaxation in DD-RSH-CAM gained 0.01 eV at +3, 0.02 eV at +2, 0.02 eV at +1, 0.03 eV at 0, 0.05 eV at −1, 0.04 eV at −2 and 0.06 eV at −3.", "Of that relaxation, 0.06 eV is the correction for the cell's size, mostly for the ions' polarisation beyond it. The motion and its forces are only those within the cell. By the forces that set off that motion, the phonons' mean energy is 16 meV, and so the Huang–Rhys factor is 16. That makes the band 0.15 eV wide at half its height in the cold, and 0.28 eV at 300 K. The two states' parabolas cross 2.4 eV up, which is the classical barrier to capture without light. Any error in DD-RSH-CAM's gap passes into these energies. Stiff modes rule the phonons' mean energy, so the Huang–Rhys factor is a lower bound. This isn't the light of a transition within Ta's own d or f shells, which wasn't calculated. This hybrid's light, as it's calculated here, wasn't checked against measurement.", "Where Ta has a partly filled d or f shell, its levels are less sure, since its starting structures and spins come from semilocal functionals, and a hybrid too can misplace such a shell. That near the conduction-band bottom, and at so high a charge, (−1/−2) may not lie in the gap at all, given the error of the correction for the cell's size."]}, "run_times": ["HSE06 single point, with a search for lower states, in our DFT code, 2 runs (54 atoms): 269 to 320 s each on 8 vCPUs (AMD EPYC, Intel Xeon).", "HSE06 relaxation, with a search for lower states, in our DFT code, 9 runs (54 atoms): 138 to 2,942 s each on 8 vCPUs (AMD EPYC, Intel Xeon).", "HSE06 band edges of the host in our DFT code (2 atoms): 6 s on 16 vCPUs (AMD EPYC).", "DD-RSH-CAM single point, with a search for lower states, in our DFT code, 2 runs (54 atoms): 371 to 491 s each on 8 vCPUs (AMD EPYC, Intel Xeon).", "DD-RSH-CAM relaxation, with a search for lower states, in our DFT code, 10 runs (54 atoms): 108 to 3,074 s each on 8 vCPUs (AMD EPYC, Intel Xeon).", "DD-RSH-CAM band edges of the host in our DFT code (2 atoms): 7 s on 16 vCPUs (AMD EPYC).", "HSE06 single point of a reference in our DFT code, 2 runs (1 to 2 atoms): 13 to 15 s each on 8 vCPUs (AMD EPYC).", "r²SCAN+rVV10 single point, with a search for lower states, in our DFT code, 5 runs (54 atoms): 56 to 139 s each on 8 vCPUs (AMD EPYC, Intel Xeon).", "r²SCAN+rVV10 single point of a reference in our DFT code, 2 runs (1 to 2 atoms): 4 to 6 s each on 8 vCPUs (AMD EPYC)."]}